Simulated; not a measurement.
{"material": "amorphous Si₆₃Y₃₇ oxide", "family": "silicate glasses and oxynitrides", "design": {"base": "Si", "second": "Y", "second_percent": 37, "third": null, "third_percent": 0, "fourth": null, "fourth_percent": 0, "nitrogen": 0}, "nominal_atomic_percent": {"O": 64.48, "Si": 22.38, "Y": 13.14}, "method": "One cell of this glass, which learned potentials quenched from the melt and DFT then relaxed. One cell's values scatter about the glass's. Springs kept the hot anions from pairing. So fast a quench leaves more disorder than a real glass has, and the composition may really crystallise or unmix. VASP then calculated the cells in r²SCAN+rVV10 at one k-point, without spin. A cell counts as relaxed if no force is over 0.15 eV/Å. A learned potential proposes how the ions follow a strain or a field, and directions in which it slides are pinned. That can leave one cell's modulus a fifth too high. The moduli are Voigt's averages, an upper bound. Neighbours are counted within 1.32 times the cation's usual distance to its three nearest anions, and their means are over the cations. The mean bond length averages each kind of bond's median. The formation energy is from the elements' crystals and molecules, whose runs had their own cutoff and k-meshes, with no correction. The electrons' responses are plain r²SCAN's. The spectrum is of independent electrons on a finer mesh, with the empty bands raised by HSE06's shift. Tauc's line is fitted where α is 30,000 to 200,000 per cm, and no gap is given where it ends well below the cells' lowest transitions. The index is at 633 nm, from ε∞ in a finite field, with that spectrum's dispersion.", "check_against_measurements": {"summary": "Against measurements on dense films and bulk glasses of oxides and oxynitrides, this method's mean error, and its root-mean-square error in a change, were: density 1% low and 5% (45 cases); Young's modulus 18% low and 21% (29 cases); index 1% high and 3% (34 cases); dielectric constant κ 3% low and 37% (76 cases); Tauc gap 13% low and 23% (31 cases, and 1 with no value). Over amorphous materials of all sorts, they were 1% high and 2% for 50 bond lengths, and 1% high and 13% for 53 coordination numbers. No formation energy or thermal conductivity was compared.", "properties": {"density": {"bar": "met", "least_change_taken_as_resolved": "12%"}, "Young's modulus": {"bar": "missed, with an error in a change of 21% (23% among films), against a bar of 11% and 64% for predicting no change", "least_change_taken_as_resolved": "26%"}, "refractive index": {"bar": "missed, with an error in a change of 4.1% among films, against a bar of 3.5% and 19% for predicting no change", "least_change_taken_as_resolved": "7%"}, "dielectric constant κ": {"bar": "missed, with an error in a change of 37% (45% among films), against a bar of 15% and 90% for predicting no change", "least_change_taken_as_resolved": "57%"}, "Tauc gap": {"bar": "missed, with an error in a change of 23%, against a bar of 9% and 39% for predicting no change", "least_change_taken_as_resolved": "26%"}, "mean bond length": {"bar": "missed, with an error in a change of 2.7% among films, against a bar of 2% and 22% for predicting no change", "least_change_taken_as_resolved": "4%"}, "mean coordination number": {"bar": "missed, with an error in a change of 13% (15% among films), against a bar of 10% and 69% for predicting no change", "least_change_taken_as_resolved": "17%"}}}, "atoms_in_the_cell": {"O": 62, "Si": 22, "Y": 12}, "density_g_per_cm3": 3.306, "mean_coordination": 4.794, "mean_bond_length_angstrom": 1.932, "formation_energy_ev_per_atom": -3.261, "static_dielectric_constant": 8.326, "refractive_index": 1.654, "tauc_gap_ev": 6.631, "electronic_dielectric_constant": 2.691, "hse06_gap_between_levels_at_gamma_ev": 5.916, "failures": ["It gave no elastic constants. They came out unstable, which this method's noise can cause."], "structure_from_the_learned_potential": {"cubic_cell_side_angstrom": 11.124, "positions_angstrom": {"O": [[0.029, 9.518, 8.685], [3.337, 10.018, 8.34], [5.117, 2.107, 5.74], [10.637, 1.603, 1.439], [3.827, 10.685, 5.684], [5.727, 8.16, 9.264], [3.823, 10.876, 0.701], [2.051, 1.726, 0.897], [7.521, 6.325, 10.325], [5.085, 1.674, 9.368], [6.566, 10.902, 2.327], [4.751, 7.318, 0.866], [4.572, 2.276, 0.822], [3.94, 3.689, 7.215], [5.629, 10.771, 7.79], [6.386, 6.319, 7.687], [6.193, 4.015, 3.615], [9.551, 10.192, 10.725], [3.728, 5.944, 8.487], [2.53, 5.887, 0.405], [7.83, 9.747, 4.415], [7.467, 8.604, 7.08], [9.939, 3.429, 3.509], [8.251, 9.051, 1.872], [6.892, 6.23, 2.023], [5.898, 8.434, 3.051], [1.57, 10.511, 2.65], [8.573, 2.306, 10.376], [0.989, 5.484, 5.885], [10.385, 7.417, 6.902], [0.144, 1.393, 4.217], [1.469, 8.84, 6.583], [6.866, 3.901, 6.792], [2.307, 8.174, 1.738], [6.781, 11.078, 10.119], [5.313, 5.658, 5.499], [9.206, 7.087, 3.387], [4.491, 6.101, 3.095], [4.046, 3.977, 9.882], [3.124, 8.146, 10.29], [7.354, 2.283, 1.54], [8.539, 4.515, 0.887], [7.904, 5.886, 5.407], [9.645, 6.907, 0.781], [2.285, 2.215, 5.709], [7.175, 1.62, 7.755], [0.291, 3.21, 10.674], [0.97, 9.684, 0.09], [0.291, 0.77, 10.085], [0.947, 6.54, 8.456], [1.727, 4.003, 8.623], [3.707, 3.931, 4.483], [10.301, 4.652, 7.348], [10.857, 8.74, 2.206], [3.792, 1.227, 2.994], [7.47, 1.787, 5.143], [10.103, 9.783, 6.177], [9.007, 0.848, 3.141], [4.793, 8.474, 6.889], [6.351, 3.731, 10.684], [10.167, 1.975, 6.826], [9.882, 5.182, 9.921]], "Si": [[7.754, 3.207, 0.297], [10.241, 1.88, 3.014], [3.068, 7.364, 0.582], [6.178, 7.987, 7.716], [4.327, 10.091, 7.046], [6.31, 0.722, 8.798], [8.859, 5.821, 10.964], [7.102, 9.537, 2.999], [6.637, 2.362, 6.381], [3.249, 4.403, 8.467], [3.69, 2.972, 5.806], [0.122, 5.975, 7.146], [3.481, 1.131, 1.391], [1.156, 9.336, 1.678], [5.567, 7.035, 2.297], [11.112, 8.953, 7.134], [4.929, 4.927, 4.111], [9.481, 7.939, 2.037], [0.598, 1.803, 0.218], [6.668, 5.44, 6.341], [11.016, 10.263, 10.141], [4.985, 2.824, 10.497]], "Y": [[9.277, 0.486, 5.363], [10.05, 2.996, 8.8], [8.281, 0.238, 0.793], [0.238, 3.381, 5.622], [0.925, 5.248, 10.263], [4.583, 9.869, 10.168], [5.5, 6.07, 10.027], [2.704, 7.849, 8.084], [8.728, 8.017, 5.469], [2.267, 0.318, 4.406], [6.077, 1.731, 3.281], [8.244, 5.041, 3.237]]}}, "structure_relaxed_by_dft": {"cubic_cell_side_angstrom": 11.037, "positions_angstrom": {"O": [[0.1, 9.498, 8.534], [3.353, 9.922, 8.233], [5.079, 2.065, 5.699], [10.541, 1.534, 1.382], [3.948, 10.587, 5.592], [5.649, 8.083, 9.234], [3.743, 10.685, 0.759], [2.058, 1.719, 0.88], [7.434, 6.311, 10.204], [5.085, 1.624, 9.312], [6.472, 10.834, 2.321], [4.697, 7.403, 0.913], [4.587, 2.127, 0.905], [3.861, 3.555, 7.223], [5.668, 10.63, 7.778], [6.336, 6.243, 7.671], [6.056, 4.006, 3.596], [9.477, 10.168, 10.547], [3.666, 5.797, 8.515], [2.624, 5.825, 0.422], [7.761, 9.688, 4.425], [7.525, 8.503, 7.13], [9.861, 3.389, 3.433], [8.127, 8.981, 1.857], [6.761, 6.165, 1.989], [5.834, 8.362, 3.147], [1.573, 10.499, 2.585], [8.498, 2.367, 10.211], [1.136, 5.415, 5.847], [10.415, 7.389, 6.741], [0.159, 1.37, 4.163], [1.569, 8.85, 6.427], [6.801, 3.863, 6.771], [2.187, 8.096, 1.725], [6.773, 10.983, 10.095], [5.173, 5.591, 5.52], [9.134, 7.0, 3.327], [4.366, 6.08, 3.105], [3.821, 3.766, 9.901], [3.068, 8.086, 10.188], [7.351, 2.322, 1.544], [8.485, 4.542, 0.83], [7.763, 5.86, 5.327], [9.59, 6.93, 0.704], [2.248, 2.07, 5.715], [7.177, 1.56, 7.653], [0.293, 3.281, 10.688], [0.954, 9.649, 0.047], [0.331, 0.843, 9.936], [0.967, 6.519, 8.373], [1.577, 3.951, 8.532], [3.582, 3.864, 4.49], [10.196, 4.669, 7.165], [10.711, 8.783, 2.187], [3.702, 1.162, 3.061], [7.417, 1.833, 5.035], [10.099, 9.734, 6.026], [8.951, 0.783, 3.097], [4.852, 8.374, 6.818], [6.225, 3.72, 10.638], [10.123, 1.982, 6.742], [9.827, 5.213, 9.762]], "Si": [[7.693, 3.223, 0.264], [10.167, 1.836, 2.96], [3.036, 7.349, 0.592], [6.2, 7.903, 7.72], [4.389, 9.99, 6.971], [6.341, 0.702, 8.753], [8.795, 5.834, 10.812], [7.012, 9.487, 3.016], [6.6, 2.338, 6.313], [3.14, 4.265, 8.458], [3.629, 2.869, 5.793], [0.187, 5.932, 7.041], [3.404, 1.025, 1.464], [1.111, 9.319, 1.638], [5.472, 7.007, 2.334], [0.078, 8.929, 6.986], [4.783, 4.89, 4.116], [9.384, 7.901, 2.004], [0.61, 1.83, 0.203], [6.569, 5.391, 6.308], [10.948, 10.245, 9.983], [4.902, 2.733, 10.48]], "Y": [[9.186, 0.511, 5.321], [10.071, 3.044, 8.691], [8.247, 0.242, 0.814], [0.275, 3.354, 5.509], [0.934, 5.294, 10.232], [4.566, 9.82, 10.094], [5.397, 6.014, 10.059], [2.763, 7.751, 7.976], [8.674, 7.942, 5.42], [2.193, 0.15, 4.494], [5.941, 1.746, 3.22], [8.129, 4.958, 3.19]]}}, "run_times": ["melt and quench on the learned potential PET-MAD-S 1.6 (with VASP's single points, to correct its pressure), 6 runs (96 to 104 atoms): 5,417 to 8,078 s each on 4 vCPUs (AMD EPYC).", "r²SCAN+rVV10 relaxation in VASP, 6 runs (96 to 104 atoms): 307 to 616 s each on 16 vCPUs (AMD EPYC, Intel Xeon).", "r²SCAN response to a field in VASP, 4 runs (96 to 104 atoms): 1,522 to 2,484 s each on 16 vCPUs (AMD EPYC).", "r²SCAN+rVV10 force constants in VASP, 4 runs (96 to 104 atoms): 418 to 834 s each on 16 vCPUs (AMD EPYC, Intel Xeon).", "r²SCAN+rVV10 elastic constants in VASP, 5 runs (96 to 104 atoms): 689 to 1,669 s each on 16 vCPUs (AMD EPYC, Intel Xeon).", "HSE06 levels in VASP, 4 runs (96 to 104 atoms): 216 to 337 s each on 16 vCPUs (AMD EPYC, Intel Xeon).", "r²SCAN optical spectrum in VASP, 4 runs (96 to 104 atoms): 516 to 811 s each on 16 vCPUs (AMD EPYC, Intel Xeon).", "r²SCAN+rVV10 elastic constants in VASP, with no result: 712 s on 16 vCPUs (AMD EPYC)."]}